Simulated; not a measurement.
{"material": "amorphous SiO₂/largely crystalline HfO₂ with an oxide layer of 75% Ac and 25% Ga", "family": "dipole layers between amorphous silica and largely crystalline hafnia", "design": {"dopant": "Ac", "codopant": "Ga", "share": 25}, "added_cations_1e14_per_cm2": {"Ac": 5.44, "Ga": 1.81}, "method": "Learned potentials made this structure. NEP89 quenched the two films, and PET-MAD relaxed them, and then, with every mass set to 25 u, melted the middle of the stack at 5000 K, held it at 3200 K for 4.5 ps, cooled it to 1400 K in 9 ps and then to 100 K, and relaxed it. r²SCAN at 500 eV (PAW, Γ point, dipole correction) then relaxed it for up to 12 steps, towards 0.12 eV/Å. Atoms tagged 0 stayed where the potentials put them, and those tagged 2 moved as one body. The undoped stacks' and crystalline oxides' values were calculated beforehand in the DFT code, with the same PAW files. A threshold shift is the vacuum step of a blank, which is the same stack with a layer of HfO₂, less this stack's.", "check_against_measurements": "This method missed its check: for six elements, differences between mean shifts were 0.32 V off, where 0.25 was allowed and predicting no change gives 0.44. That supports a large change's direction, and not its size. The other quantities are unchecked. No measured shift was compared for Ac. No measured shift was compared for Ga.", "limits": "There is no silicon channel, gate metal or fixed charge, and the layer was put at the interface by hand. The potentials have no explicit long-range electrostatics. PET-MAD's energies favour large dipoles more than r²SCAN's do, so it probably exaggerates differences between layers. The slab's free faces can set its gap. The melt's height is fixed by an assumed volume for each oxide, which the added thickness mostly repeats.", "note": "This is one small glass. Its step scatters from glass to glass by 0.6 to 1.2 V, depending on the layer, so only the mean of many is a prediction. A state's shares are as the DFT code divides it among the atoms, and another division would give other shares.", "zero_of_the_shifts": "The blank only adds HfO₂ to HfO₂, which should shift nothing, yet its vacuum step lies 0.26 ± 0.05 V from that of the stack with no layer, for an unknown cause. So the zero of these shifts is unsure by about that much, and those from the blank were mostly more negative than the measured ones.", "threshold_shift_of_all_cells_V": {"mean": -0.491, "standard_error": 0.072, "cells": 126, "mean_from_the_stack_with_no_layer": -0.238}, "r2SCAN": {"vacuum_step_hafnia_less_silica_eV": -0.766, "slab_gap_eV": 3.826, "highest_filled_state_shares": {"Si": 0.0, "O": 0.96, "Hf": 0.04, "Ga": 0.0, "Ac": 0.0}, "lowest_empty_state_shares": {"Si": 0.03, "O": 0.6, "Hf": 0.16, "Ga": 0.13, "Ac": 0.07}, "threshold_shift_V": -1.151, "largest_force_left_eV_per_angstrom": 0.212, "dopants": {"Ac": {"effective_coordination_number": 6.2, "oxygen_bond_angstrom": 2.579, "share_of_its_oxygens_on_Si": 0.5, "share_of_its_oxygens_on_Hf": 0.63}, "Ga": {"effective_coordination_number": 3.88, "oxygen_bond_angstrom": 1.859, "share_of_its_oxygens_on_Si": 0.38, "share_of_its_oxygens_on_Hf": 0.62}}, "Si_O_Si_bridges": 40, "oxygens_on_one_Si": 16, "O_O_bonds": 0}, "structure_from_the_learned_potentials": {"cell_angstrom": [10.5, 10.5, 29.0], "elements": "Si Si O O Si O Si O O O O O Si O O O Si O O O O Si O O Si O O O O O Si O O O O O O Si O O Si O O O Si O O O O O O Si O Si O O O Si O Si Si O Si Si Si Si Si O Si O Si O O O O Hf O Hf O O Hf O O Hf Hf Hf O Hf Hf O Hf O O O O O O O O Hf Hf O O O Hf Hf O Hf O O O O O Hf O O Hf Hf O O O Hf O O O O O Hf O O O Hf Hf O O O O Hf Hf Hf O O O O O Ga O O Ac Ga O Ac O O Ac Ac Ac O Ac O O O O O", "tags": "11101100101010010100111100111001100011101110011100100000011110100000011022212222111112112111122221212221221222112112221111211121112221221121212111111111111111111111", "positions_angstrom": [[4.209, 4.403, 18.917], [8.528, 4.388, 12.41], [10.11, 4.342, 12.748], [8.092, 8.083, 7.516], [0.184, 2.731, 8.876], [6.53, 7.009, 10.405], [3.524, 4.917, 7.541], [3.116, 3.634, 6.596], [9.696, 7.643, 9.736], [4.098, 6.416, 5.049], [3.938, 3.31, 11.221], [0.769, 2.7, 5.62], [0.603, 8.223, 10.436], [2.774, 8.664, 6.019], [2.64, 6.227, 7.182], [7.602, 1.676, 9.546], [5.498, 5.743, 5.681], [0.356, 4.025, 9.776], [1.29, 6.825, 5.093], [4.812, 10.078, 5.613], [1.184, 7.178, 11.516], [4.712, 3.522, 9.862], [10.18, 4.027, 20.259], [3.617, 10.378, 10.678], [6.309, 0.128, 5.807], [5.06, 5.32, 7.188], [2.244, 4.1, 16.023], [4.227, 5.892, 15.187], [3.56, 4.506, 9.1], [6.863, 2.955, 7.25], [2.055, 2.389, 6.576], [5.144, 2.206, 8.977], [1.754, 8.797, 9.43], [10.346, 6.828, 7.434], [1.585, 2.335, 8.134], [8.13, 5.674, 8.528], [0.5, 1.235, 12.611], [7.484, 1.608, 11.17], [5.506, 9.024, 11.793], [6.619, 6.899, 5.625], [10.219, 0.625, 11.318], [10.399, 1.458, 9.932], [4.283, 8.102, 9.6], [3.594, 10.123, 8.048], [2.75, 7.057, 5.788], [8.279, 5.424, 11.161], [6.106, 4.422, 9.92], [4.234, 6.737, 11.9], [6.418, 1.572, 5.048], [9.166, 7.465, 5.193], [8.593, 0.523, 11.666], [3.431, 10.082, 6.442], [10.021, 4.987, 5.683], [7.791, 7.989, 5.908], [2.642, 0.963, 6.078], [6.151, 4.342, 5.074], [6.517, 0.387, 7.392], [3.269, 4.63, 14.814], [0.06, 9.54, 11.219], [3.277, 9.369, 9.424], [4.791, 0.052, 11.808], [9.66, 3.036, 7.603], [7.216, 5.568, 9.923], [9.029, 7.041, 8.355], [10.364, 6.546, 5.823], [6.956, 3.012, 5.617], [6.589, 1.735, 8.278], [8.534, 3.008, 5.221], [9.867, 3.431, 6.028], [7.822, 2.987, 11.955], [5.102, 7.646, 10.916], [7.341, 9.453, 5.355], [6.023, 7.317, 23.946], [8.415, 9.066, 21.939], [3.215, 0.316, 23.893], [9.301, 3.706, 18.503], [5.694, 2.066, 22.135], [9.832, 0.313, 22.424], [6.022, 0.317, 23.946], [3.165, 9.067, 21.936], [0.814, 5.751, 19.746], [7.205, 9.953, 19.664], [7.889, 5.164, 13.712], [9.98, 8.77, 15.936], [7.936, 1.786, 16.051], [7.166, 9.066, 23.523], [6.136, 1.298, 15.188], [10.438, 0.53, 18.314], [4.581, 7.316, 22.419], [9.441, 2.151, 14.849], [2.921, 9.013, 19.868], [4.125, 3.369, 14.328], [5.798, 0.062, 17.596], [5.694, 5.566, 22.134], [3.165, 2.067, 21.937], [0.773, 0.313, 23.949], [3.165, 5.57, 21.937], [9.872, 9.423, 14.008], [8.463, 3.817, 23.898], [6.527, 5.62, 20.106], [1.918, 5.563, 23.524], [6.022, 3.817, 23.948], [0.443, 9.065, 22.136], [4.542, 10.466, 20.164], [7.168, 5.566, 23.524], [1.918, 2.064, 23.524], [10.387, 5.321, 17.972], [7.167, 2.065, 23.524], [0.773, 3.814, 23.952], [3.213, 3.816, 23.892], [6.009, 1.081, 11.548], [1.514, 8.316, 15.792], [8.414, 2.067, 21.94], [2.67, 9.771, 16.645], [7.25, 7.362, 19.535], [3.214, 7.317, 23.895], [9.83, 7.314, 22.424], [4.582, 3.817, 22.42], [9.707, 9.108, 17.97], [1.903, 10.499, 18.542], [4.944, 4.024, 20.323], [2.483, 2.729, 17.392], [0.442, 5.564, 22.137], [0.594, 2.493, 17.997], [9.894, 0.085, 20.164], [0.566, 0.211, 16.117], [0.442, 2.064, 22.139], [5.728, 8.808, 18.92], [3.758, 8.792, 18.034], [1.831, 7.427, 19.641], [0.774, 7.314, 23.949], [1.919, 9.063, 23.523], [9.83, 3.814, 22.425], [4.17, 9.284, 15.366], [8.464, 7.316, 23.899], [8.464, 0.315, 23.897], [7.541, 4.118, 19.387], [8.808, 8.799, 19.837], [4.582, 0.318, 22.421], [6.192, 9.601, 15.857], [5.693, 9.067, 22.133], [8.218, 3.874, 16.549], [8.414, 5.568, 21.939], [2.59, 4.538, 18.887], [9.276, 7.012, 15.306], [4.383, 1.589, 14.621], [8.606, 1.693, 18.022], [6.701, 8.07, 14.457], [10.222, 4.744, 15.154], [10.418, 0.694, 14.281], [4.091, 0.418, 13.211], [3.061, 7.711, 13.754], [4.625, 7.62, 20.262], [2.158, 5.308, 13.818], [6.562, 6.001, 15.921], [6.228, 1.633, 19.495], [1.896, 4.675, 11.336], [4.379, 3.001, 18.044], [8.339, 7.844, 12.891], [8.215, 10.244, 15.935], [9.849, 7.131, 20.325], [5.273, 5.525, 18.391], [3.143, 1.284, 16.088], [6.384, 8.039, 17.12]]}, "structure_after_r2SCAN": {"cell_angstrom": [10.5, 10.5, 29.0], "elements": "Si Si O O Si O Si O O O O O Si O O O Si O O O O Si O O Si O O O O O Si O O O O O O Si O O Si O O O Si O O O O O O Si O Si O O O Si O Si Si O Si Si Si Si Si O Si O Si O O O O Hf O Hf O O Hf O O Hf Hf Hf O Hf Hf O Hf O O O O O O O O Hf Hf O O O Hf Hf O Hf O O O O O Hf O O Hf Hf O O O Hf O O O O O Hf O O O Hf Hf O O O O Hf Hf Hf O O O O O Ga O O Ac Ga O Ac O O Ac Ac Ac O Ac O O O O O", "tags": "11101100101010010100111100111001100011101110011100100000011110100000011022212222111112112111122221212221221222112112221111211121112221221121212111111111111111111111", "positions_angstrom": [[4.43, 3.89, 18.654], [8.593, 4.093, 12.299], [10.185, 4.04, 12.534], [8.092, 8.083, 7.516], [0.218, 2.874, 8.847], [6.598, 6.878, 10.463], [3.524, 4.917, 7.541], [3.116, 3.634, 6.596], [9.698, 7.63, 9.733], [4.098, 6.416, 5.049], [3.98, 3.18, 11.195], [0.769, 2.7, 5.62], [0.669, 8.186, 10.352], [2.774, 8.664, 6.019], [2.64, 6.227, 7.182], [7.624, 1.599, 9.505], [5.498, 5.743, 5.681], [0.439, 4.28, 9.527], [1.29, 6.825, 5.093], [4.812, 10.078, 5.613], [0.994, 7.22, 11.604], [4.724, 3.449, 9.841], [10.453, 3.523, 20.016], [3.607, 10.21, 10.611], [6.309, 0.128, 5.807], [5.06, 5.32, 7.188], [2.384, 3.759, 15.842], [4.312, 5.674, 15.016], [3.594, 4.452, 9.077], [6.863, 2.955, 7.25], [2.055, 2.389, 6.576], [5.136, 2.142, 8.946], [1.946, 8.404, 9.35], [10.346, 6.828, 7.434], [1.585, 2.335, 8.134], [8.13, 5.674, 8.528], [0.705, 1.083, 12.514], [7.534, 1.365, 11.113], [5.238, 8.711, 11.874], [6.619, 6.899, 5.625], [10.354, 0.66, 11.21], [10.401, 1.741, 10.002], [4.53, 8.072, 9.407], [3.594, 10.123, 8.048], [2.75, 7.057, 5.788], [8.326, 5.171, 11.08], [6.119, 4.335, 9.852], [4.072, 6.43, 11.488], [6.418, 1.572, 5.048], [9.166, 7.465, 5.193], [8.751, 0.396, 11.572], [3.431, 10.082, 6.442], [10.021, 4.987, 5.683], [7.791, 7.989, 5.908], [2.642, 0.963, 6.078], [6.151, 4.342, 5.074], [6.517, 0.387, 7.392], [3.422, 4.359, 14.682], [0.311, 9.691, 10.761], [3.366, 9.209, 9.344], [4.771, -0.182, 11.754], [9.66, 3.036, 7.603], [7.242, 5.455, 9.902], [9.029, 7.041, 8.355], [10.364, 6.546, 5.823], [6.956, 3.012, 5.617], [6.589, 1.735, 8.278], [8.534, 3.008, 5.221], [9.867, 3.431, 6.028], [7.756, 2.75, 11.92], [5.09, 7.446, 10.791], [7.341, 9.453, 5.355], [6.342, 6.771, 23.685], [8.734, 8.52, 21.678], [3.534, -0.23, 23.633], [9.436, 3.29, 18.311], [6.012, 1.521, 21.874], [10.151, -0.233, 22.163], [6.341, -0.228, 23.686], [3.484, 8.522, 21.676], [1.069, 5.255, 19.5], [7.482, 9.474, 19.425], [8.017, 4.842, 13.62], [10.255, 8.442, 15.691], [8.13, 1.398, 15.854], [7.485, 8.52, 23.263], [6.349, 0.935, 14.973], [10.643, 0.112, 18.112], [4.9, 6.771, 22.159], [9.654, 1.808, 14.703], [3.088, 8.61, 19.614], [4.436, 3.158, 14.349], [6.02, -0.38, 17.367], [6.012, 5.02, 21.873], [3.484, 1.522, 21.676], [1.092, -0.232, 23.689], [3.484, 5.024, 21.676], [10.216, 9.137, 13.774], [8.782, 3.272, 23.637], [6.62, 5.289, 19.788], [2.237, 5.018, 23.264], [6.341, 3.272, 23.687], [0.762, 8.52, 21.876], [4.815, 9.88, 19.94], [7.486, 5.02, 23.264], [2.237, 1.519, 23.264], [10.58, 4.868, 17.755], [7.486, 1.52, 23.264], [1.092, 3.269, 23.692], [3.532, 3.271, 23.632], [6.121, 0.65, 11.426], [1.795, 8.006, 15.636], [8.733, 1.522, 21.679], [2.966, 9.413, 16.482], [7.604, 6.874, 19.122], [3.533, 6.771, 23.635], [10.149, 6.768, 22.164], [4.9, 3.272, 22.159], [9.946, 8.686, 17.72], [2.107, 10.017, 18.392], [5.146, 3.54, 20.062], [2.623, 2.368, 17.184], [0.761, 5.019, 21.877], [0.779, 2.056, 17.807], [10.179, -0.426, 19.951], [0.805, -0.128, 15.96], [0.761, 1.519, 21.879], [6.005, 8.35, 18.669], [3.998, 8.325, 17.861], [2.214, 6.882, 19.5], [1.093, 6.769, 23.688], [2.238, 8.518, 23.263], [10.149, 3.268, 22.164], [4.402, 8.978, 15.161], [8.782, 6.771, 23.638], [8.783, -0.231, 23.636], [7.719, 3.729, 19.182], [9.074, 8.294, 19.564], [4.901, -0.228, 22.161], [6.446, 9.184, 15.587], [6.012, 8.522, 21.873], [8.372, 3.449, 16.369], [8.733, 5.023, 21.679], [2.808, 4.059, 18.642], [9.638, 6.704, 14.97], [4.591, 1.341, 14.534], [8.808, 1.262, 17.834], [6.91, 7.721, 14.192], [10.41, 4.349, 14.996], [10.664, 0.394, 14.128], [4.102, 0.299, 13.113], [3.225, 7.475, 13.584], [5.159, 6.888, 20.022], [2.286, 4.972, 13.675], [6.683, 5.557, 15.646], [6.469, 1.187, 19.234], [1.976, 4.642, 11.226], [4.563, 2.488, 17.805], [8.706, 7.435, 12.711], [8.459, 9.86, 15.679], [10.17, 6.654, 20.066], [5.456, 5.0, 18.048], [3.33, 0.936, 15.92], [6.57, 7.628, 16.842]]}, "run_times": ["melt and quench of 2 cells with the learned potential PET-MAD, 64 runs (164 atoms): 3,773 to 7,438 s each on 4 vCPUs (AMD EPYC).", "r²SCAN relaxation, 128 runs (164 atoms): 340 to 8,489 s each on 16 vCPUs (AMD EPYC, Intel Xeon).", "HSE06 single point, 4 runs (164 atoms): 819 to 1,460 s each on 16 vCPUs (AMD EPYC)."]}